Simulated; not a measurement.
{"formula": "Pb4SnPoS4", "space_group": "R3m", "property": "Bader charges", "method": {"name": "r²SCAN+rVV10, with Bader's analysis of the density", "program": "our DFT code", "known_error": "In our tests on over 100 crystals, our DFT code's and VASP's mean charges of an element differed by 0.01 e in the median, and by about 0.3 e at most, in perchlorates, where our DFT code's match a calculation with all the electrons."}, "notes": ["Sites are numbered by element in the order of the structure's list, and are given only where an element's atoms differ by 0.05 e or more.", "A Bader charge is not an oxidation state: in a salt it's usually smaller, and in an alloy it also counts how the atoms share the space.", "Our own script averages the atoms' charges, and gives any maximum of the density on a bond between two like atoms of a non-metal or metalloid to those atoms.", "The values leave out spin–orbit coupling.", "The remaining notes are on the crystal's structure and ground state.", "Nearly all the compounds of Po from which the hull is built are copies of like elements' compounds, so a missing competing phase is likelier than usual.", "Without spin–orbit coupling, the gap in r²SCAN+rVV10 of a compound of Pb, Bi or Po can be far wider than the real one, as it is in PbTe and Bi₂Te₃.", "With spin–orbit coupling a gap in r²SCAN+rVV10 is usually too narrow, so it needn't be nearer the real one than the gap without."], "values": {"mean_charges_e": {"Pb": 0.99, "Sn": 0.83, "Po": -0.61, "S": -1.05}, "charges_of_unlike_sites_e": {"Pb1": 0.83, "Pb2": 1.04, "Pb3": 1.05, "Pb4": 1.05}, "mean_basin_volumes_Å3": {"Pb": 25.1, "Sn": 24.2, "Po": 39.0, "S": 28.2}}, "structure": {"cell": {"a": 4.279, "c": 52.235}, "sites": [["Pb", "3a", 0, 0, 0], ["Pb", "3a", 0, 0, 0.1921], ["Pb", "3a", 0, 0, 0.3972], ["Pb", "3a", 0, 0, 0.7947], ["Sn", "3a", 0, 0, 0.5871], ["Po", "3a", 0, 0, 0.2921], ["S", "3a", 0, 0, 0.0956], ["S", "3a", 0, 0, 0.4932], ["S", "3a", 0, 0, 0.698], ["S", "3a", 0, 0, 0.8907]], "relaxed_in": "r²SCAN+rVV10", "starting_structure": "a guess, made by putting other elements into another crystal's structure, with its cell estimated from like compounds, by learned potentials and a fit to DFT's volumes"}, "ground_state": {"method": "r²SCAN+rVV10", "program": "our DFT code", "energy_above_hull_meV_per_atom": 37, "magnetic_order": "none"}, "run_times": {"this_property": ["Our DFT code, r²SCAN+rVV10 single point with Bader charges (10 atoms, 169 k-points): 22 s on 4 vCPUs (AMD EPYC)."]}}